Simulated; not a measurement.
{"title": "Si in place of Ga, by its depth in GaN(10-10), strained by −3.0% in its plane", "sort": "surface segregation", "process": "epitaxy on GaN from the vapour, or its doping, pretreatment or contamination", "equation": "Si (deep) + Ga (shallow) → Si (shallow) + Ga (deep)", "surface": "GaN(10-10), strained by −3.0% in its plane: the unreconstructed m-plane. It is clean.", "series": [{"series": "surface segregation, as the strain changes (dopant: Si; its sublattice: cation sites; crystal: GaN; face: (10-10); cover: none)", "what_changes": "the strain", "here": "strained by −3.0% in its plane"}, {"series": "surface segregation, as the dopant changes (its sublattice: cation sites; crystal: GaN; face: (10-10); cover: none; strain: strained by −3.0% in its plane)", "what_changes": "the dopant", "here": "Si"}], "method": {"slab": "The slab has 10 atomic layers, and was built, before its strain, at the bulk's r²SCAN+rVV10 lattice constants. Its lowest two layers are held, as is the underside's ending of H. The top's reconstruction and cover were chosen, and weren't tested against others. The dopant was relaxed from the lattice's sites, and from those with four neighbours in the lattice also with one bond stretched. No other form, such as an interstitial, was searched for. For this record DFT relaxed all but the 48 held atoms of the slab's 176 (Ga₇₉SiN₈₀H₁₆), in a periodic cell of 12.33 by 10.04 Å at 90° (1.24 nm²) that is 27.5 Å high.", "dft": "Plane-wave PAW DFT in our DFT code, with a cutoff of 510 eV (around which the plane waves fade out), a 2×2 mesh of k-points shifted from Γ by 0.5 and 0.5 of a step, Gaussian smearing of 0.02 eV and a dipole correction. Structures were converged on r²SCAN+rVV10's own forces, to 0.03 eV/Å unless a doubt says otherwise, by our optimiser, in which a learned potential only chooses the next point. Each energy is then a single point with a search for lower electronic states, magnetic ones included. The values in HSE06-D3(BJ), rev-vdW-DF2, RPBE and ωB97M-V are such single points on r²SCAN+rVV10's structures, and not those methods' own minima or saddles. RPBE has no dispersion term, so can put a state that dispersion binds, as it does a large adsorbed molecule, far too high. The values on a finer k-mesh are single points on the same structures.", "search": "Each slab was relaxed by DFT from the built lattice, with no search for rebuilt forms, so a lower form may exist.", "warnings": "The optimiser's points go through the program's interface for dynamics, which can warn of a trajectory's energy whenever the search jumps to an unrelated structure. A real change of electronic state at a given structure shows against its single point, and is then listed as a doubt."}, "known_errors": ["This sort of step missed our check against measurements. Against 6 measured segregation enthalpies on Si(001) and Ge(001), r²SCAN+rVV10 was off by 0.29 eV on average (53% of their mean size), and too low in 4. On the same structures the error was 0.30 eV (53%) in HSE06-D3(BJ), 0.26 eV (47%) in rev-vdW-DF2, 0.28 eV (51%) in RPBE. Of 9 differences over 0.3 eV between those cases, r²SCAN+rVV10 had the right sign in 8, and was off by 0.39 eV (72%) on average. The references are all one laboratory's, from growth that may not have reached equilibrium, and no compound was checked.", "On our structures, mostly of non-metals, VASP's single points repeated 133 of r²SCAN+rVV10's barriers to 0.008 eV on average (1% of their mean size), and 159 reaction energies to 0.012 eV (1%). A finer k-mesh moved such values by under 0.01 eV on average (under 1%), and by 0.17 eV at most.", "Segregation energies can depend more on the k-mesh than that average, where the dopant gives a carrier. A dopant can also give its carrier to the surface's own states, and its energy then needn't have levelled off by the deep reference's layer.", "Energies are electronic ones, extrapolated to no smearing, with no zero-point, thermal or entropy terms and no spin–orbit coupling. They hold for this slab and coverage, and the slab's size wasn't varied for this case."], "doubts": ["Some of these results are doubtful; see the notes after them."], "values": [{"quantity": "segregation energy to the top atomic layer", "definition": "The neutral slab's energy with the Si atom there, less that with it in the sixth atomic layer, so it's negative where the shallower site is favoured. There is one Si atom to 124 Å² of the face, so neither state is the dilute bulk's.", "eV": {"r²SCAN+rVV10": -0.22, "HSE06-D3(BJ)": -0.23, "rev-vdW-DF2": -0.04, "RPBE": -0.04, "r²SCAN+rVV10 on a finer k-mesh": -0.21}, "agreement": "The slab's 3 methods with dispersion agree on the sign, and span 0.19 eV, or 86% of r²SCAN+rVV10's value. RPBE, without dispersion, has the same sign as r²SCAN+rVV10."}, {"quantity": "segregation energy to the second atomic layer", "definition": "As for the value before, at this site.", "eV": {"r²SCAN+rVV10": -1.27, "HSE06-D3(BJ)": -1.34, "rev-vdW-DF2": -1.14, "RPBE": -1.11, "r²SCAN+rVV10 on a finer k-mesh": -1.27}, "agreement": "The slab's 3 methods with dispersion agree on the sign, and span 0.20 eV, or 16% of r²SCAN+rVV10's value. RPBE, without dispersion, has the same sign as r²SCAN+rVV10."}, {"quantity": "segregation energy to the third atomic layer", "definition": "As for the value before, at this site.", "eV": {"r²SCAN+rVV10": -0.31, "HSE06-D3(BJ)": -0.32, "rev-vdW-DF2": -0.32, "RPBE": -0.34, "r²SCAN+rVV10 on a finer k-mesh": -0.3}, "agreement": "The slab's 3 methods with dispersion agree on the sign, and span 0.01 eV, or 3% of r²SCAN+rVV10's value. RPBE, without dispersion, has the same sign as r²SCAN+rVV10."}, {"quantity": "segregation energy to the fourth atomic layer", "definition": "As for the value before, at this site.", "eV": {"r²SCAN+rVV10": -0.36, "HSE06-D3(BJ)": -0.39, "rev-vdW-DF2": -0.33, "RPBE": -0.32, "r²SCAN+rVV10 on a finer k-mesh": -0.36}, "agreement": "The slab's 3 methods with dispersion agree on the sign, and span 0.06 eV, or 17% of r²SCAN+rVV10's value. RPBE, without dispersion, has the same sign as r²SCAN+rVV10."}], "notes": ["rev-vdW-DF2's values are less sure, since the program warned of the state “Si in the third atomic layer” (unconfirmed state)."], "states": {"about": "All of these are r²SCAN+rVV10's, unless a key names another method. An atom's number is its place in the cell, and a bonded neighbour is any atom within about 1.3 times the sum of the covalent radii, which at a saddle can be a mere contact. Atoms' moments are Hirshfeld's. A slab's gap and edges are those of the whole thin slab at its k-points, surface states and underside included, so they aren't the material's own. Those points omit Γ, so they can overstate even the slab's gap, and serve only to compare states. The dipole is the whole cell's, and is positive where its positive end is on top.", "each": [{"state": "Si in the top atomic layer", "formula": "Ga₇₉SiN₈₀H₁₆", "forms_relaxed_by_dft": 1, "bonded_neighbours_Å": {"Si2": "N6 1.68, N23 1.79, N22 1.79"}, "bader_charges_e": {"Si2": 2.36}, "moments_muB": {"cell": 1.0, "Si2": 0.58}, "gap_eV": {"r²SCAN+rVV10": 1.4, "HSE06-D3(BJ)": 2.03}, "band_edges_from_the_vacuum_eV": {"r²SCAN+rVV10": {"highest_filled": -4.84, "lowest_empty": -3.45}, "HSE06-D3(BJ)": {"highest_filled": -5.08, "lowest_empty": -3.05}}, "dipole_e_Å": 0.0, "positions_Å": "Si2 4.62 2.54 19.58; N6 4.62 4.21 19.50; N22 3.19 1.90 18.71; N23 6.05 1.90 18.71"}, {"state": "Si in the second atomic layer", "formula": "Ga₇₉SiN₈₀H₁₆", "forms_relaxed_by_dft": 2, "bonded_neighbours_Å": {"Si18": "N13 1.67, N14 1.71, N22 1.78, N46 1.81"}, "bader_charges_e": {"Si18": 3.18}, "moments_muB": {"cell": 1.0, "Ga9": 0.58}, "gap_eV": {"r²SCAN+rVV10": 1.13, "HSE06-D3(BJ)": 1.64}, "band_edges_from_the_vacuum_eV": {"r²SCAN+rVV10": {"highest_filled": -4.59, "lowest_empty": -3.46}, "HSE06-D3(BJ)": {"highest_filled": -4.69, "lowest_empty": -3.06}}, "dipole_e_Å": 0.0, "positions_Å": "N13 1.67 -0.57 19.45; N14 4.50 -0.57 19.46; Si18 3.06 -0.06 18.67; N22 3.09 1.71 18.62; N46 3.08 -0.58 16.94"}, {"state": "Si in the third atomic layer", "formula": "Ga₇₉SiN₈₀H₁₆", "forms_relaxed_by_dft": 2, "bonded_neighbours_Å": {"Si34": "N22 1.73, N38 1.74, N53 1.76, N54 1.76"}, "bader_charges_e": {"Si34": 3.17}, "moments_muB": {"cell": 1.0, "Ga1": 0.3, "Ga2": 0.26}, "gap_eV": {"r²SCAN+rVV10": 0.97, "HSE06-D3(BJ)": 1.37}, "band_edges_from_the_vacuum_eV": {"r²SCAN+rVV10": {"highest_filled": -4.66, "lowest_empty": -3.69}, "HSE06-D3(BJ)": {"highest_filled": -4.68, "lowest_empty": -3.31}}, "dipole_e_Å": -0.19, "positions_Å": "N22 3.08 1.89 18.38; Si34 3.08 2.49 16.76; N38 3.08 4.24 16.80; N53 1.65 1.92 15.90; N54 4.51 1.92 15.90"}, {"state": "Si in the fourth atomic layer", "formula": "Ga₇₉SiN₈₀H₁₆", "forms_relaxed_by_dft": 2, "bonded_neighbours_Å": {"Si50": "N46 1.74, N47 1.74, N54 1.77, N78 1.79"}, "bader_charges_e": {"Si50": 3.16}, "moments_muB": {"cell": 1.0, "Ga10": 0.55}, "gap_eV": {"r²SCAN+rVV10": 0.88, "HSE06-D3(BJ)": 1.35}, "band_edges_from_the_vacuum_eV": {"r²SCAN+rVV10": {"highest_filled": -4.46, "lowest_empty": -3.58}, "HSE06-D3(BJ)": {"highest_filled": -4.53, "lowest_empty": -3.18}}, "dipole_e_Å": -0.27, "positions_Å": "N46 3.21 -0.59 16.73; N47 6.04 -0.59 16.73; Si50 4.62 -0.04 15.89; N54 4.62 1.72 15.84; N78 4.62 -0.59 14.18"}, {"state": "Si in the sixth atomic layer", "formula": "Ga₇₉SiN₈₀H₁₆", "forms_relaxed_by_dft": 2, "bonded_neighbours_Å": {"Si82": "N78 1.75, N77 1.75, N86 1.76, N110 1.78"}, "bader_charges_e": {"Si82": 3.16}, "moments_muB": {"cell": 1.0, "Ga10": 0.54}, "gap_eV": {"r²SCAN+rVV10": 0.77, "HSE06-D3(BJ)": 1.22}, "band_edges_from_the_vacuum_eV": {"r²SCAN+rVV10": {"highest_filled": -4.43, "lowest_empty": -3.66}, "HSE06-D3(BJ)": {"highest_filled": -4.48, "lowest_empty": -3.27}}, "dipole_e_Å": -0.56, "positions_Å": "N77 1.66 -0.59 13.94; N78 4.50 -0.59 13.94; Si82 3.08 -0.03 13.07; N86 3.08 1.72 13.04; N110 3.08 -0.59 11.38"}]}, "notes_on_the_results": {"doubts": ["As DFT relaxed the state “Si in the sixth atomic layer”, N77–Si82 formed.", "In the deep reference an unpaired carrier is trapped on Ga10, 7.3 Å from the dopant. So that is no neutral dopant in the bulk, and each value depends on the reference's depth, through the two charges' attraction."]}, "run_times": ["r²SCAN+rVV10 relaxation in our DFT code, with the learned potential PET-MAD choosing the steps, 9 runs (176 atoms): 374 to 1,590 s each on 32 vCPUs (AMD EPYC, Intel Xeon).", "r²SCAN+rVV10 single point in our DFT code, with a search for lower electronic states, 9 runs (176 atoms): 225 to 572 s each on 32 vCPUs (AMD EPYC, Intel Xeon).", "rev-vdW-DF2 single point in our DFT code, with a search for lower electronic states, 5 runs (176 atoms): 190 to 665 s each on 32 vCPUs (AMD EPYC, Intel Xeon).", "RPBE single point in our DFT code, with a search for lower electronic states, 5 runs (176 atoms): 132 to 378 s each on 32 vCPUs (AMD EPYC).", "HSE06-D3(BJ) single point in our DFT code, with a search for lower electronic states, 5 runs (176 atoms): 29 to 35 s each on one H200.", "ωB97M-V single point in our DFT code, with a search for lower electronic states (176 atoms): 118 s on one H200.", "r²SCAN+rVV10 single point in our DFT code, with a search for lower electronic states, 5 runs (176 atoms): 475 to 718 s each on 60 vCPUs (AMD EPYC)."]}